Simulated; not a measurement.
{"formula": "Mg2SnS4", "space_group": "Pnma", "property": "point defect", "of": {"defect": "Sn on Mg's site", "site": ["Mg", "4a", 0, 0, 0]}, "method": {"name": "r²SCAN supercell at one k-point, searched from several starting structures in PBEsol, corrected for its size, and set against HSE06's band edges", "program": "VASP 6.6.1, with our DFT code for the band edges and the permittivity, and pydefect 0.10.1 for the correction"}, "notes": ["Charges from +2 to 0 were calculated, in a supercell of 56 atoms whose images lie 9.8 Å apart. There, at one mean-value k-point, away from Γ, VASP relaxed twelve defect structures with PBEsol, and then, with r²SCAN, the best at each charge that the defect held. A relaxation stops, often at its first step in the second functional, once it is predicted to gain under 4 meV more in the first or 8 meV in the second, and that gain is counted. One that runs out of steps may have up to 50 meV left. The size correction (after Kumagai and Oba) uses a static permittivity of 9.5 to 10.8 by axis. Of two sites it is on the one that is lowest at a charge of +2, by 0.03 eV in PBEsol. Its other charges were started only there, and on another site its levels may differ.", "The remaining notes are on the crystal's structure and ground state.", "The gap in r²SCAN is typically 20 to 30% too narrow, by our tests."], "caution": "Some of these results are doubtful; see the notes after them.", "structure": {"cell": {"a": 13.011, "b": 7.541, "c": 6.242}, "sites": [["Mg", "4a", 0, 0, 0], ["Mg", "4c", 0.2306, 0.25, 0.4987], ["Sn", "4c", 0.41, 0.25, 0.9247], ["S", "4c", 0.0752, 0.25, 0.7511], ["S", "4c", 0.4078, 0.25, 0.3036], ["S", "8d", 0.1683, 0.5041, 0.2428]], "relaxed_in": "r²SCAN", "starting_structure": "a calculated one from the Materials Project"}, "values": {"host_band_gap_eV": 3.24, "stable_charges": [2, 1, 0], "further_charges_may_be_stable": true, "transition_levels": [{"charges": "+2/+1", "above_valence_band_eV": 1.53, "below_conduction_band_eV": 1.71}, {"charges": "+1/0", "above_valence_band_eV": 1.75, "below_conduction_band_eV": 1.49}], "formation_energy_with_fermi_level_at_valence_band_top_eV": {"+2": -2.36, "+1": -0.83, "0": 0.92}, "formation_energy_with_fermi_level_in_mid_gap_eV": 0.79, "growth_for_these_energies": {"favours_the_defect": "most", "chemical_potentials_from_elements_at_0_K_eV": {"Sn": -0.48, "Mg": -2.86}, "in_equilibrium_with": ["the phases into which the crystal would decompose, in its place", "solid MgS from the Materials Project", "solid SnS₂ from the Materials Project", "solid Sn₂S₃ from the Materials Project"]}, "opposite_growth": {"chemical_potentials_from_elements_at_0_K_eV": {"Sn": -1.48, "Mg": -3.35}, "in_equilibrium_with": ["the phases into which the crystal would decompose, in its place", "elemental S", "solid MgS from the Materials Project", "solid SnS₂ from the Materials Project"], "adds_to_formation_energy_eV": 0.49}, "unpaired_electrons": {"+2": 0, "+1": 1, "0": 0}, "capture_of_a_carrier": {"charge_before": 2, "captures": "electron", "zero_phonon_line_eV": 1.71, "relaxation_energy_eV": 0.52, "mean_phonon_energy_meV": 35, "huang_rhys_factor": 15.1, "classical_barrier_to_nonradiative_capture_eV": 0.68, "emission_peak_if_radiative_eV": 1.19, "emission_width_at_300_K_eV": 0.41}}, "ground_state": {"method": "r²SCAN", "program": "our DFT code", "energy_above_hull_meV_per_atom": 10, "magnetic_order": "none"}, "notes_on_the_results": {"notes": ["Aligned by the mean electrostatic potential, HSE06's valence-band top lies 0.42 eV below r²SCAN's, and its conduction-band bottom 0.14 eV above r²SCAN's, whose gap is 2.69 eV with the supercell's settings. These values leave out spin–orbit coupling, which hardly changes the ground state's gap. Unless it is said below, a deep level stays put while those edges move, so its depth changes by that edge's shift.", "At a charge of +2, it has 6 S at 2.58 to 2.61 Å, where Mg had 6 S at 2.55 to 2.66 Å. At a charge of +1, with one unpaired electron and 35% of the atoms' spin on one Sn, it has 6 S at 2.66 to 2.73 Å, where Mg had 6 S at 2.55 to 2.66 Å. At a charge of 0, it has 6 S at 2.77 to 2.87 Å, where Mg had 6 S at 2.55 to 2.66 Å.", "These energies put the crystal 10 meV per atom above its competing phases of other formulas, which is within the functional's error, so it is taken as level with them, which narrows the chemical potentials' range or fixes them.", "At a charge of +2 the defect can capture an electron from the conduction-band bottom, which frees 1.71 eV. The atoms then move, by 2.0 amu^½ Å in mass-weighted distance, and give 0.52 eV to phonons, so the emission peaks at 1.19 eV. Of that relaxation, 0.17 eV is the correction for the cell's size, mostly for the ions' polarisation beyond it. The motion and its forces are only those within the cell. By the forces that set off that motion, the phonons' mean energy is 35 meV, and so the Huang–Rhys factor is 15. That makes the band 0.32 eV wide at half its height in the cold, and 0.41 eV at 300 K. The two states' parabolas cross 0.68 eV up, which is the classical barrier to capture without light. Any error in HSE06's gap passes into these energies. Stiff modes rule the phonons' mean energy, so the Huang–Rhys factor is a lower bound. The electron is taken from its band's edge, though by this method it first traps itself in this crystal, by 0.33 eV, which would lower the zero-phonon line by as much. In our tests in GaN, this method's emission peaks were 0.15 to 0.9 eV too low.", "No run was made at a negative charge, since the search stops where PBEsol shows no level of the defect's own for more electrons, so such a state isn't ruled out.", "With the Fermi level less than 1.18 eV above the valence-band top its energy is below zero, so it would form until it had pushed the Fermi level back.", "The charge +1 is stable by only 0.11 eV, which is within this method's error, so it may not be stable at all. Only the nearest neighbours are listed, so longer bonds may be left out. HSE06 often makes so wide a gap too narrow, by a few tenths of an eV or, in the widest, by over 2 eV, so levels may lie further from one edge or both than is given, and one just inside the true gap may be missed. The edges' error also passes into the formation energies of charged states, and of those with a shallow or localised carrier."], "on_the_method": {"known_error": "This sort of defect wasn't checked systematically, but donors' levels deeper than 0.1 eV were 0.4 eV from measured ones on average, and anion vacancies' 0.6 eV; formation energies were 0.5 eV off for Schottky and Frenkel pairs, nearly all in halides, and a like calculation of neutral oxygen vacancies was 0.8 eV off."}}, "run_times": {"this_property": ["Our DFT code, r²SCAN single point (28 atoms, 18 k-points): 11 s on 4 vCPUs (AMD EPYC).", "Our DFT code, HSE06 single point (28 atoms, 18 k-points): 98 s on 32 vCPUs (Intel Xeon).", "Our DFT code, r²SCAN single point with band energies (28 atoms, 32 k-points, bands at 4 k-points): 16 s on 4 vCPUs (AMD EPYC).", "Our DFT code, r²SCAN DFPT Γ-point phonons, permittivity and Born charges with their ground state (28 atoms, 24 k-points, further k-points of its own for the field's response): 2.8 min on 16 vCPUs (AMD EPYC).", "pydefect, finite-size charge corrections, 11 runs: 2 s each on 4 vCPUs (Intel Xeon), summing to 22 s.", "Its runs, timed or not, include those on the perfect crystal, and any on an element, but not those behind its hull of competing phases."]}}